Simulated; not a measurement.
{"material": "amorphous SiO₂/largely crystalline HfO₂ with an oxide layer of Ba", "family": "dipole layers between amorphous silica and largely crystalline hafnia", "design": {"dopant": "Ba", "codopant": null, "share": 50}, "added_cations_1e14_per_cm2": {"Ba": 7.26}, "method": "Learned potentials made this structure. NEP89 quenched the two films, and PET-MAD relaxed them, and then, with every mass set to 25 u, melted the middle of the stack at 5000 K, held it at 3200 K for 4.5 ps, cooled it to 1400 K in 9 ps and then to 100 K, and relaxed it. r²SCAN at 500 eV (PAW, Γ point, dipole correction) then relaxed it for up to 12 steps, towards 0.12 eV/Å. Atoms tagged 0 stayed where the potentials put them, and those tagged 2 moved as one body. The undoped stacks' and crystalline oxides' values were calculated beforehand in the DFT code, with the same PAW files. A threshold shift is the vacuum step of a blank, which is the same stack with a layer of HfO₂, less this stack's.", "check_against_measurements": "This method missed its check: for six elements, differences between mean shifts were 0.32 V off, where 0.25 was allowed and predicting no change gives 0.44. That supports a large change's direction, and not its size. The other quantities are unchecked. No measured shift was compared for Ba.", "limits": "There is no silicon channel, gate metal or fixed charge, and the layer was put at the interface by hand. The potentials have no explicit long-range electrostatics. PET-MAD's energies favour large dipoles more than r²SCAN's do, so it probably exaggerates differences between layers. The slab's free faces can set its gap. The melt's height is fixed by an assumed volume for each oxide, which the added thickness mostly repeats.", "note": "This is one small glass. Its step scatters from glass to glass by 0.6 to 1.2 V, depending on the layer, so only the mean of many is a prediction. A state's shares are as the DFT code divides it among the atoms, and another division would give other shares.", "zero_of_the_shifts": "The blank only adds HfO₂ to HfO₂, which should shift nothing, yet its vacuum step lies 0.26 ± 0.05 V from that of the stack with no layer, for an unknown cause. So the zero of these shifts is unsure by about that much, and those from the blank were mostly more negative than the measured ones.", "threshold_shift_of_all_cells_V": {"mean": -1.329, "standard_error": 0.079, "cells": 126, "mean_from_the_stack_with_no_layer": -1.066}, "r2SCAN": {"vacuum_step_hafnia_less_silica_eV": -0.201, "slab_gap_eV": 3.993, "highest_filled_state_shares": {"O": 0.95, "Si": 0.0, "Hf": 0.05, "Ba": 0.0}, "lowest_empty_state_shares": {"O": 0.58, "Si": 0.06, "Hf": 0.04, "Ba": 0.32}, "threshold_shift_V": -1.164, "largest_force_left_eV_per_angstrom": 1.249, "dopants": {"Ba": {"effective_coordination_number": 4.9, "oxygen_bond_angstrom": 2.633, "share_of_its_oxygens_on_Si": 0.77, "share_of_its_oxygens_on_Hf": 0.41}}, "Si_O_Si_bridges": 40, "oxygens_on_one_Si": 16, "O_O_bonds": 0}, "structure_from_the_learned_potentials": {"cell_angstrom": [10.5, 10.5, 30.0], "elements": "O O O O O Si Si O Si Si Si Si O O O O O O Si O O O Si O Si Si O Si Si O O O O O O Si O O O O Si O O O O Si Si Si O O O Si Si Si O O O O O O O Si O O O Si O O Si Si O O Hf O O O Hf Hf O O O O Hf O O Hf O O Hf O Hf O O O Hf O O O O O Hf Hf O O O O O O O Hf O O O O O O O Hf Hf Hf Hf O O O O O Hf O O Hf Hf O O Hf Hf O O Hf Hf O Hf Hf O O Ba Ba O Ba Ba Ba Ba Ba O O O O O Ba O O", "tags": "0001110111010010110000111011001110100011000101001010110000100111100011111221121121211121112222111222211222222112111211222111222222121121121112211111111111111111", "positions_angstrom": [[0.65, 7.372, 8.777], [7.923, 1.244, 9.006], [8.606, 9.774, 5.993], [1.161, 3.216, 13.42], [0.85, 9.052, 10.454], [7.418, 7.267, 10.077], [7.054, 9.508, 6.436], [6.175, 8.251, 10.496], [8.567, 2.728, 9.262], [2.164, 8.686, 11.28], [3.577, 5.791, 7.368], [5.224, 8.459, 17.135], [9.646, 9.429, 8.301], [1.666, 3.479, 5.441], [8.876, 7.985, 10.282], [0.365, 2.667, 7.539], [8.792, 4.348, 12.646], [1.846, 4.715, 11.242], [6.63, 6.561, 7.171], [2.725, 1.775, 7.062], [2.504, 6.864, 6.769], [7.392, 6.573, 8.616], [8.383, 2.841, 16.34], [7.0, 2.617, 17.241], [4.73, 4.763, 12.543], [6.426, 0.661, 8.743], [5.662, 0.341, 10.135], [7.574, 4.504, 11.67], [10.016, 9.482, 6.732], [9.395, 3.806, 5.668], [10.07, 2.503, 9.829], [7.381, 6.084, 11.209], [5.686, 9.707, 12.602], [0.58, 0.2, 6.549], [3.657, 3.533, 12.779], [1.262, 1.297, 7.552], [8.175, 3.65, 7.981], [7.003, 2.709, 5.742], [7.706, 3.433, 10.453], [2.487, 7.13, 11.002], [0.353, 3.848, 6.392], [1.536, 0.612, 8.981], [5.041, 6.431, 7.46], [2.038, 2.196, 11.023], [3.737, 4.37, 6.622], [0.424, 8.974, 13.998], [5.783, 1.675, 6.051], [3.136, 2.977, 6.057], [8.297, 4.352, 15.799], [4.432, 2.27, 5.324], [3.614, 9.382, 10.952], [7.929, 3.869, 6.395], [2.888, 5.669, 10.438], [0.772, 1.412, 10.334], [6.676, 9.743, 8.008], [6.801, 7.912, 6.266], [5.627, 1.62, 7.686], [6.175, 0.134, 5.609], [1.7, 9.003, 12.815], [0.434, 5.36, 7.009], [0.163, 8.031, 6.316], [10.218, 8.483, 9.483], [0.008, 0.619, 11.452], [6.198, 4.066, 12.438], [0.736, 7.517, 14.652], [0.928, 6.899, 7.222], [2.892, 5.455, 8.799], [7.207, 5.324, 6.284], [5.252, 9.551, 11.068], [2.12, 3.365, 12.149], [4.374, 5.365, 11.047], [5.25, 9.385, 15.822], [10.31, 2.536, 19.253], [1.569, 0.106, 22.663], [10.313, 8.212, 24.673], [6.883, 6.496, 21.013], [6.955, 7.679, 19.324], [3.316, 1.523, 23.146], [8.563, 1.11, 19.02], [10.346, 9.216, 20.855], [6.818, 0.153, 24.618], [1.526, 1.166, 18.875], [10.314, 6.771, 23.15], [1.477, 8.904, 18.924], [3.588, 2.527, 17.017], [8.581, 5.054, 20.582], [5.065, 7.886, 22.859], [3.385, 9.192, 20.552], [1.602, 10.392, 20.454], [5.122, 1.236, 19.013], [5.066, 9.359, 24.248], [8.577, 5.358, 22.664], [3.316, 0.154, 24.619], [8.562, 7.884, 22.862], [3.34, 2.521, 19.029], [3.304, 1.214, 20.905], [10.345, 1.252, 20.937], [6.812, 8.212, 24.676], [5.065, 2.637, 22.856], [6.817, 5.402, 24.619], [5.066, 4.109, 24.247], [1.601, 5.012, 20.518], [5.17, 3.78, 18.938], [10.318, 5.403, 24.623], [3.316, 5.404, 24.621], [3.316, 8.214, 24.674], [8.577, 0.106, 22.664], [1.568, 5.356, 22.664], [10.318, 0.152, 24.621], [10.358, 7.722, 19.5], [10.352, 3.954, 20.786], [8.566, 2.635, 22.861], [3.283, 6.484, 20.963], [8.635, 6.445, 19.082], [1.526, 6.433, 19.044], [1.565, 7.884, 22.863], [5.201, 9.075, 18.663], [3.212, 7.649, 19.221], [3.314, 6.774, 23.148], [6.813, 6.773, 23.15], [1.566, 9.359, 24.249], [5.129, 6.501, 19.145], [6.808, 3.963, 20.848], [8.562, 3.672, 19.085], [5.07, 0.11, 22.663], [10.318, 2.962, 24.671], [8.566, 9.358, 24.248], [6.814, 2.963, 24.672], [1.569, 2.634, 22.859], [1.568, 4.108, 24.248], [8.593, 10.341, 20.553], [3.318, 2.962, 24.673], [6.814, 9.214, 20.658], [5.069, 5.076, 20.575], [6.815, 1.525, 23.148], [10.335, 6.474, 21.054], [9.845, 2.455, 17.053], [8.569, 4.108, 24.248], [5.069, 10.402, 20.494], [6.832, 1.225, 21.008], [6.84, 2.514, 19.355], [10.317, 1.521, 23.147], [5.067, 5.359, 22.662], [3.341, 3.941, 20.639], [1.542, 1.99, 15.715], [10.259, 5.185, 14.362], [3.83, 7.575, 17.124], [7.108, 7.883, 13.484], [5.412, 1.357, 15.677], [9.261, 10.192, 16.71], [3.324, 7.873, 14.554], [8.648, 1.4, 12.647], [8.181, 1.64, 15.22], [0.84, 10.159, 15.036], [1.526, 3.667, 18.895], [6.612, 7.581, 17.157], [8.707, 8.917, 18.919], [5.819, 5.051, 16.805], [9.344, 9.113, 13.629], [4.766, 5.874, 13.714]]}, "structure_after_r2SCAN": {"cell_angstrom": [10.5, 10.5, 30.0], "elements": "O O O O O Si Si O Si Si Si Si O O O O O O Si O O O Si O Si Si O Si Si O O O O O O Si O O O O Si O O O O Si Si Si O O O Si Si Si O O O O O O O Si O O O Si O O Si Si O O Hf O O O Hf Hf O O O O Hf O O Hf O O Hf O Hf O O O Hf O O O O O Hf Hf O O O O O O O Hf O O O O O O O Hf Hf Hf Hf O O O O O Hf O O Hf Hf O O Hf Hf O O Hf Hf O Hf Hf O O Ba Ba O Ba Ba Ba Ba Ba O O O O O Ba O O", "tags": "0001110111010010110000111011001110100011000101001010110000100111100011111221121121211121112222111222211222222112111211222111222222121121121112211111111111111111", "positions_angstrom": [[0.65, 7.372, 8.777], [7.923, 1.244, 9.006], [8.606, 9.774, 5.993], [1.264, 3.183, 13.379], [0.859, 9.034, 10.445], [7.377, 7.268, 10.069], [7.054, 9.508, 6.436], [6.12, 8.247, 10.409], [8.615, 2.723, 9.264], [2.23, 8.655, 11.208], [3.577, 5.791, 7.368], [5.563, 7.582, 16.671], [9.646, 9.429, 8.301], [1.666, 3.479, 5.441], [8.838, 8.02, 10.266], [0.365, 2.667, 7.539], [8.726, 4.762, 12.805], [1.933, 4.867, 11.364], [6.63, 6.561, 7.171], [2.725, 1.775, 7.062], [2.504, 6.864, 6.769], [7.392, 6.573, 8.616], [8.484, 2.001, 15.893], [7.289, 1.314, 16.806], [4.842, 4.607, 12.423], [6.426, 0.661, 8.743], [5.718, 0.344, 10.164], [7.67, 4.55, 11.708], [10.016, 9.482, 6.732], [9.395, 3.806, 5.668], [10.092, 2.357, 9.807], [7.296, 6.066, 11.149], [5.863, 9.643, 12.582], [0.58, 0.2, 6.549], [3.747, 3.422, 12.688], [1.262, 1.297, 7.552], [8.175, 3.65, 7.981], [7.003, 2.709, 5.742], [7.95, 3.522, 10.494], [2.745, 7.212, 10.721], [0.353, 3.848, 6.392], [1.536, 0.612, 8.981], [5.041, 6.431, 7.46], [2.124, 2.38, 10.848], [3.737, 4.37, 6.622], [0.391, 8.5, 13.813], [5.783, 1.675, 6.051], [3.136, 2.977, 6.057], [8.121, 3.55, 15.67], [4.432, 2.27, 5.324], [3.64, 9.496, 11.066], [7.929, 3.869, 6.395], [2.994, 5.653, 10.413], [0.893, 1.434, 10.349], [6.676, 9.743, 8.008], [6.801, 7.912, 6.266], [5.627, 1.62, 7.686], [6.175, 0.134, 5.609], [1.718, 8.62, 12.745], [0.434, 5.36, 7.009], [0.163, 8.031, 6.316], [10.215, 8.47, 9.485], [0.363, 0.651, 11.607], [6.296, 3.903, 12.326], [0.558, 7.013, 14.432], [0.928, 6.899, 7.222], [2.892, 5.455, 8.799], [7.207, 5.324, 6.284], [5.292, 9.536, 11.098], [2.188, 3.41, 12.109], [4.473, 5.256, 10.956], [5.49, 8.581, 15.418], [10.654, 1.581, 18.766], [1.967, -0.911, 22.156], [10.711, 7.194, 24.166], [7.28, 5.509, 20.479], [7.354, 6.703, 18.801], [3.714, 0.506, 22.64], [8.98, 0.155, 18.575], [10.736, 8.224, 20.361], [7.216, -0.864, 24.111], [1.925, 0.242, 18.396], [10.712, 5.754, 22.643], [1.896, 7.956, 18.447], [3.906, 1.74, 16.513], [8.942, 4.083, 20.068], [5.463, 6.869, 22.352], [3.779, 8.214, 20.105], [1.991, 9.441, 19.963], [5.424, 0.282, 18.555], [5.464, 8.342, 23.741], [8.974, 4.341, 22.157], [3.713, -0.863, 24.112], [8.96, 6.867, 22.355], [3.687, 1.56, 18.521], [3.673, 0.227, 20.438], [10.746, 0.262, 20.439], [7.21, 7.195, 24.169], [5.463, 1.62, 22.349], [7.215, 4.385, 24.112], [5.464, 3.092, 23.74], [1.953, 4.046, 19.986], [5.561, 2.826, 18.44], [10.716, 4.386, 24.116], [3.714, 4.387, 24.114], [3.714, 7.197, 24.167], [8.975, -0.911, 22.157], [1.966, 4.339, 22.157], [10.716, -0.865, 24.114], [10.752, 6.778, 18.989], [10.716, 2.964, 20.278], [8.964, 1.618, 22.354], [3.666, 5.489, 20.456], [9.039, 5.48, 18.548], [1.923, 5.477, 18.5], [1.963, 6.867, 22.356], [5.586, 8.134, 18.204], [3.598, 6.705, 18.781], [3.712, 5.757, 22.641], [7.211, 5.756, 22.643], [1.964, 8.342, 23.742], [5.521, 5.545, 18.627], [7.171, 2.982, 20.381], [8.886, 2.698, 18.597], [5.468, -0.907, 22.156], [10.716, 1.945, 24.164], [8.964, 8.341, 23.742], [7.212, 1.946, 24.165], [1.966, 1.618, 22.352], [1.966, 3.091, 23.741], [8.982, 9.341, 20.068], [3.716, 1.945, 24.166], [7.203, 8.209, 20.149], [5.454, 4.099, 20.061], [7.213, 0.508, 22.641], [10.737, 5.486, 20.522], [10.007, 1.673, 16.49], [8.967, 3.091, 23.741], [5.446, 9.424, 20.013], [7.213, 0.213, 20.5], [7.173, 1.53, 18.883], [10.715, 0.504, 22.64], [5.465, 4.342, 22.155], [3.692, 2.968, 20.087], [1.713, 1.357, 15.247], [10.155, 4.668, 14.723], [4.186, 6.668, 16.695], [7.175, 7.347, 13.59], [5.6, 0.563, 14.945], [9.141, 9.481, 16.298], [3.14, 7.266, 14.492], [8.496, 0.519, 12.168], [8.296, 1.08, 14.547], [0.832, 9.539, 14.96], [1.836, 2.743, 18.333], [6.961, 6.736, 16.561], [9.088, 7.958, 18.417], [5.717, 4.162, 16.283], [9.386, 8.75, 13.319], [4.909, 5.679, 13.615]]}, "run_times": ["melt and quench of 2 cells with the learned potential PET-MAD, 64 runs (160 atoms): 2,282 to 7,462 s each on 4 vCPUs (AMD EPYC, Intel Xeon).", "r²SCAN relaxation, 126 runs (160 atoms): 100 to 864 s each on 16 vCPUs (AMD EPYC, Intel Xeon).", "HSE06 single point, 4 runs (160 atoms): 441 to 710 s each on 16 vCPUs (AMD EPYC, Intel Xeon)."]}